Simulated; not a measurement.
{"formula": "CrTiSbO6", "space_group": "P4_2nm", "property": "refractive index and optical absorption", "method": {"name": "r²SCAN+U by independent particles, moved to HSE06's gap, without excitons, local fields, phonons or spin–orbit coupling", "program": "dft", "known_error": "We have no test on magnets, and in our tests on 54 other crystals with direct gaps over 1.2 eV, it missed the refractive index measured below the gap by 3% on average."}, "notes": ["In a magnet one shift for all transitions is crude, and those within an ion's own shell, which colour many such crystals, are missing. If p, d or f levels of Sb form a band edge, spin–orbit coupling mixes them, which can brighten a weak or forbidden transition, though not one that parity forbids, and can shrink the spread between polarisations.", "The onsets share the error of HSE06's gap. In our tests on 44 magnetic insulators of 3d metals, HSE06 missed the measured gap, mostly an edge of absorption, by 0.7 eV on average, and was usually too wide.", "The remaining notes are on the crystal's structure and ground state.", "In our tests on oxides, the gap in r²SCAN with a U missed measured ones by 0.5 eV on average, and was about as often too wide as too narrow.", "r²SCAN+U can choose the wrong magnetic order, or give one to a crystal that really has none."], "values": {"refractive_index_at_long_wavelengths": 2.17, "electronic_permittivity": 4.7, "refractive_index_at_589_nm": 2.24, "refractive_index_at_589_nm_by_polarisation": {"across c": 2.19, "along c": 2.34}, "birefringence_at_long_wavelengths": 0.141, "birefringence_at_589_nm": 0.149, "abbe_number": 23, "onset_of_direct_absorption_at_1_per_μm_eV": 3.62, "onset_above_band_gap_eV": 0.26, "onset_of_direct_absorption_at_10_per_μm_eV": 4.28, "direct_absorption_at_589_nm_per_μm": 0, "efficiency_of_an_ideal_solar_cell_0.5_μm_thick_by_direct_absorption_percent": 0.9}, "structure": {"cell": {"a": 4.607, "c": 9.083}, "sites": [["Cr", "2a", 0, 0, 0], ["Ti", "2a", 0, 0, 0.3299], ["Sb", "2a", 0, 0, 0.6663], ["O", "4c", 0.1941, 0.1941, 0.4986], ["O", "4c", 0.1945, 0.1945, 0.1693], ["O", "4c", 0.1961, 0.1961, 0.8324]], "relaxed_in": "r²SCAN+U (U = 1 eV on Cr and 1.4 eV on Ti)", "starting_structure": "a calculated one from the Materials Project"}, "ground_state": {"method": "r²SCAN+U", "program": "dft", "energy_above_hull_meV_per_atom": 2, "magnetic_order": "antiferromagnetic"}, "notes_on_the_results": {"notes": ["Every transition is moved up by 1.23 eV, which makes the least direct gap 3.36 eV, as in HSE06. That is also its band gap.", "The transition across r²SCAN+U's least direct gap is forbidden or nearly so: its Kane energy 2|p|²/m is under 0.01 eV. The first transition at that point whose mean Kane energy is 1 eV or more lies 2.13 eV higher.", "Some polarisation reaches 1 per μm at 3.57 eV, and at 3.76 eV all of them do, a spread of 0.19 eV. By axis, it is first reached at 3.57 eV across c and 3.76 eV along c.", "Up to 10 eV, the mean ε₂, smoothed, has peaks of 2.4 at 4.4 eV, 5.8 at 5.8 eV and 6.4 at 7.9 eV."]}, "run_times": {"this_property": ["HSE06 single point with band energies (36 atoms, 32 k-points, bands at 3 k-points, spin-polarised): 2.4 min on 32 vCPUs (AMD EPYC).", "r²SCAN+U single point with independent-particle optics, 2 runs (36 atoms, 100 k-points, spin-polarised): 47 s (1 k-point for the optics, 88 empty bands) and 21 min (131 empty bands) on 16 vCPUs (AMD EPYC).", "Together these used 7.0 vCPU-hours."]}}